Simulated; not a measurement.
{"formula": "K4HgNp3O12", "space_group": "Im-3m", "property": "relaxed structure and formation energy", "method": {"name": "r²SCAN", "program": "dft", "known_error": "On compounds of Pa to Cm in our tests, with or without rVV10, it missed over 50 measured formation enthalpies by 0.07 to 0.08 eV per atom and 147 volumes by 2.2% on average."}, "notes": ["A learned potential took the relaxation's first steps, and DFT finished it. No distortion of lower symmetry was looked for, except any that an order of spins or orbitals brings, so the crystal may be unstable against one.", "The values with spin–orbit coupling rest on a further run, with no atom moved and the spins started along c. All the others leave it out. With Pa to Cm we haven't tested the coupling's effect on the formation energy against measurement, and it can differ much between functionals and between programs.", "The hull is built from a list of measured and predicted phases of these elements, in the same method. Most of those were relaxed by a learned potential and then loosely by DFT, which in a few left the potential's cell as it was.", "In our tests the cohesive energies of Th to Cm missed by up to 1 eV per atom.", "A label such as O1 counts that element's sites, in the structure's order.", "The formation energy is relative to bcc K, solid Hg, α-Np and O₂ molecules.", "Our list of phases has no other structure of this formula, so none was compared.", "A partly filled 5f shell has several states in r²SCAN, and a calculation can end in one that is up to 0.1 eV per atom above the lowest, with another gap and another ranking of the magnetic orders.", "The moments on neptunium are the spins alone, without the orbital moment, which opposes the spin and is usually as large or larger. The real moments on neptunium, and their order, may be quite different, or they may vanish.", "Neptunium has no stable isotope, so this crystal is radioactive.", "With spin–orbit coupling a gap in r²SCAN is usually too narrow, so it needn't be nearer the real one than the gap without.", "r²SCAN can choose the wrong magnetic order, or give one to a crystal that really has none."], "caution": "Some of these results are doubtful; see the notes after them.", "values": {"formation_energy_eV_per_atom": -2.578, "energy_above_hull_meV_per_atom": 7, "cohesive_energy_eV_per_atom": 5.13, "band_gap_eV": 1.6, "density_g_per_cm3": 6.71, "volume_Å3_per_atom": 15.58, "magnetic_order": "antiferromagnetic", "kind_of_order_is_decided_in_this_method": true, "net_moment_μB_per_formula_unit": 0.0, "formation_energy_with_spin_orbit_eV_per_atom": -2.612, "band_gap_with_spin_orbit_eV": 1.2, "dimensions_of_bonding": 3, "is_polar": false, "nearest_neighbours_Å": {"Np–O": 1.92, "Hg–O": 2.35, "K–O": 3.02}, "neighbours": {"K": "12 O (6 at 3.02 and 6 at 3.03 Å) [KO₁₂ cuboctahedron]", "Hg": "6 O at 2.35 Å [HgO₆ octahedron]", "Np": "6 O (2 at 1.92 and 4 at 2.14 Å) [NpO₆ octahedron, uneven bonds]", "O1": "2 Np at 2.14 Å (180° apart) and 4 K at 3.02 Å", "O2": "1 Np at 1.92 Å, 1 Hg at 2.35 Å and 4 K at 3.03 Å"}, "shortest_distances_of_other_pairs_Å": {"K–Hg": 3.7, "K–Np": 3.7}, "lowest_mixture_of_other_formulas": [{"formula": "K2Np2O7", "space_group": "Imma", "share_of_atoms": 0.55, "formation_energy_eV_per_atom": -2.895, "structure_is_from": "Alexandria"}, {"formula": "K2NpO4", "space_group": "I4/mmm", "share_of_atoms": 0.35, "formation_energy_eV_per_atom": -2.722, "structure_is_from": "the Materials Project"}, {"formula": "HgO", "space_group": "Pnma", "share_of_atoms": 0.1, "formation_energy_eV_per_atom": -0.403, "structure_is_from": "the Materials Project"}], "energy_above_that_mixture_meV_per_atom": 7}, "structure": {"cell": {"a": 8.542}, "sites": [["K", "8c", 0.25, 0.25, 0.25], ["Hg", "2a", 0, 0, 0], ["Np", "6b", 0, 0.5, 0.5], ["O", "12d", 0.25, 0, 0.5], ["O", "12e", 0.2747, 0, 0]], "relaxed_in": "r²SCAN", "before_relaxation": {"source": "a calculated one from the Alexandria database", "space_group": "Im-3m", "cell": {"a": 8.637}, "sites": [["K", "8c", 0.25, 0.25, 0.25], ["Hg", "2a", 0, 0, 0], ["Np", "6b", 0, 0.5, 0.5], ["O", "12d", 0.25, 0, 0.5], ["O", "12e", 0.2753, 0, 0]]}}, "notes_on_the_results": {"notes": ["Through its 6 O, Hg shares corners with 6 Np. Through its 6 O, Np shares corners with 2 Hg and 4 Np (Np–O–Np 180°). That count leaves out K.", "Whether the band gap is direct is left open, since the calculated cell, of 40 atoms, is nearly 8 copies of a smaller one, whose bands it folds together. r²SCAN puts the filled 5f levels of neptunium too high and the empty ones too low, so the real gap may be much wider than r²SCAN's, as it was by 1.5 to 2 eV in our tests of three dioxides.", "Its band edges weren't searched for again with spin–orbit coupling, so its gap with that may be too wide."]}, "run_times": {"relaxation_and_ground_state": ["The learned potential PET-OMat, first guess at the structure, which DFT may not use (20 atoms): 9 s on 4 vCPUs (AMD EPYC).", "r²SCAN single point, 10 runs: from 10 s (20 atoms, 3×3×3 k-mesh, light settings) to 71 s (20 atoms, 108 k-points, spin-polarised) on 4 vCPUs, summing to 5.7 min.", "r²SCAN single point, 5 runs (spin-polarised): from 9 s (20 atoms, 3×3×3 k-mesh, light settings) to 46 s (40 atoms, 16 k-points, light settings) on 16 vCPUs, summing to 2.5 min.", "r²SCAN relaxation (20 atoms, 3×3×3 k-mesh, spin-polarised, 4 steps): 47 s on 4 vCPUs (AMD EPYC).", "r²SCAN single point with band energies, 3 runs (40 atoms, spin-polarised): from 17 s (3×3×3 k-mesh, bands at 9 k-points) to 86 s (54 k-points, bands at 27 k-points) on 16 vCPUs, summing to 2.5 min.", "r²SCAN+SOC single point with band energies (40 atoms, 3×3×3 k-mesh, bands at 9 k-points): 9.6 min on 16 vCPUs (Intel Xeon).", "Together these used 4.3 vCPU-hours."]}}